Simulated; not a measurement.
{"conductor": "Cu (fcc)", "space_group": "Fm-3m (225)", "shape": "a free-standing wire along [110]", "atoms_in_the_bare_cut's_repeat": "Cu18", "nominal_diameter_nm_at_r²SCAN's_lattice": 1.02, "series": ["The wires of Cu (fcc) along [110]"], "about": "The ballistic conductance counts the channels that are open along the current, with the atoms at rest. It's the most that this perfect periodic structure could pass, with ideal contacts, and isn't a resistivity: a real line conducts far less once it's longer than a mean free path, and roughness can scatter its surface's states most.", "method": "Plane-wave PAW DFT in VASP, in r²SCAN, PBEsol and RPBE, at 450 eV, with the datasets Cu, about 11 Å of vacuum and no dipole correction. The structure is r²SCAN's, and in PBEsol and RPBE it's scaled evenly to that method's own bulk volume, without being relaxed again. The self-consistent run, which gives the work function, has a Gaussian smearing of 0.06 eV, and k-points that span 60 Å or more. In its fixed potential we took the bands and their slopes at 65 k-points in r²SCAN, on a mesh that is 3 times as fine near the Fermi level. Our own script then continued each level linearly across its cell of that mesh, found the chemical potential at 300 K, and averaged the number of open channels over the electrons' energies. The bulk's values are calculated likewise, along the same direction. The nominal diameter and cross-section are those of a cylinder that holds the conductor's atoms at the bulk's mean volume for an atom. The excess energy is at 0 K, over as much of the bulk crystal as its atoms make. 1 fΩ m² is 10⁻¹⁵ Ω m², and one quantum is 77.5 µS.", "structure_found_by": "Of the round cuts of about this diameter through the crystal, we took the one that breaks the fewest bonds for its girth, by a count of bonds and not by DFT. It keeps r²SCAN's bulk lattice along its axis, in the shortest repeat. PBEsol relaxed all its atoms, both as cut and from a shaken start with no symmetry. The shaken one ended no lower, to within 7 meV, so r²SCAN then relaxed the other. Longer repeats and other packings weren't searched, so it needn't be the lowest form, and a real wire might reconstruct or break up. r²SCAN's relaxation has 0.1 eV of smearing, and k-points that span 40 Å or more. With those it also tried a start with parallel moments and one with mixed signs. No moment of 0.1 μB stayed that lowers the cell by 3 meV, so the final runs start with no spin. r²SCAN was also searched again with its final run's settings, from parallel and mixed moments, and the lowest settled state is taken if it's over 3 meV lower, in that method alone and with no further relaxation.", "tests": "Our sums gave free electrons' exact conductance within 1% in one, two and three dimensions, but they can miscount at a node or a small gap, usually upwards, unless the mesh there is very fine. Several metals' bulk conductances are within about 1% of those that a second code, our DFT code, gave by another method, and CoSi's and CuAl2's within 3%. A finer mesh moved most tested bulks' by at most about 1%. In six wires, of Cu, Ru, Mo, NiAl, CoSi and NbAs, a cutoff of 600 eV, 5 Å more vacuum or denser k-points in the self-consistent run moved r²SCAN's conductance by at most 1.3%, its excess energy by 0.2% and its work function by 0.09 eV (2%). Two other settings matter more. ", "lab_check": "The conductance hasn't been checked against measurements. The work functions missed our check, on 24 clean faces of ten elements, in films of 1.5 nm or more, against Derry, Kern and Worth's recommended values (as arXiv:1902.07811 quotes them). On average r²SCAN's were 0.28 eV (5.9%) off, PBEsol's 0.20 eV (4.2%) and RPBE's 0.41 eV (8.7%), mostly too low, where our mark was 5%. Their changes between faces were 38 to 43% off, against a mark of 35%, though about 89% had the right sign.", "results": {"r²SCAN": {"ballistic_conductance_along": {"[110]": {"in_quanta_of_2e2_over_h": 11.6, "per_area_of_the_cross_section_per_fOhm_m2": 1.11, "the_bulk's_per_fOhm_m2": 1.17, "over_the_bulk's": 0.943, "quanta_with_the_chemical_potential_shifted_by_eV": {"-0.2": 12.4, "-0.1": 11.1, "+0.1": 11.2, "+0.2": 12.3}, "conductivity_over_the_bulk's_if_all_states_had_one_lifetime": 0.821}}, "density_of_states_at_the_chemical_potential_per_eV_and_atom_of_the_conductor": 0.283, "the_bulk's_density_of_states": 0.282, "work_function_eV": 4.42, "excess_energy_eV_per_atom": 0.501, "excess_energy_per_nominal_surface_J_m2": 1.79}, "PBEsol": {"lengths_scaled_by": 0.9966, "ballistic_conductance_along": {"[110]": {"in_quanta_of_2e2_over_h": 11.4, "per_area_of_the_cross_section_per_fOhm_m2": 1.09, "the_bulk's_per_fOhm_m2": 1.18, "over_the_bulk's": 0.924, "quanta_with_the_chemical_potential_shifted_by_eV": {"-0.2": 12.5, "-0.1": 11.2, "+0.1": 11.3, "+0.2": 13.0}, "conductivity_over_the_bulk's_if_all_states_had_one_lifetime": 0.812}}, "density_of_states_at_the_chemical_potential_per_eV_and_atom_of_the_conductor": 0.287, "the_bulk's_density_of_states": 0.295, "work_function_eV": 4.51, "excess_energy_eV_per_atom": 0.516, "excess_energy_per_nominal_surface_J_m2": 1.85}, "RPBE": {"lengths_scaled_by": 1.0272, "ballistic_conductance_along": {"[110]": {"in_quanta_of_2e2_over_h": 12.3, "per_area_of_the_cross_section_per_fOhm_m2": 1.11, "the_bulk's_per_fOhm_m2": 1.12, "over_the_bulk's": 0.991, "quanta_with_the_chemical_potential_shifted_by_eV": {"-0.2": 12.7, "-0.1": 11.5, "+0.1": 11.6, "+0.2": 11.6}, "conductivity_over_the_bulk's_if_all_states_had_one_lifetime": 0.883}}, "density_of_states_at_the_chemical_potential_per_eV_and_atom_of_the_conductor": 0.305, "the_bulk's_density_of_states": 0.309, "work_function_eV": 4.24, "excess_energy_eV_per_atom": 0.372, "excess_energy_per_nominal_surface_J_m2": 1.26}}, "agreement_on_the_conductance_per_area": {"[110]": {"range_across_methods_as_percent_of_their_mean": 1, "it_is": "within 3% of the bulk's in at least one method"}}, "inside_the_wire": {"about": "In r²SCAN. The shares of the conductance along [110] weigh each state by its projections on the atoms' spheres, which favour d orbitals.", "a_bond_joins_atoms_of_the_ideal_cut_within_A": 3.03, "percent_of_the_bulk's_bonds_lost": 22, "mean_change_in_a_bond's_length_percent": -1.1, "widest_distance_across_between_nuclei_A": 9.5, "percent_of_atoms_that_lost_a_bond": 67, "percent_of_the_conductance_on_those": 68}, "structure_in_r²SCAN": {"repeat_A": [[2.5284, 0.0, 0.0]], "currents'_directions": {"[110]": [1.0, 0.0, 0.0]}, "atoms_A": [["Cu", 0.0, 4.08, 8.963], ["Cu", 1.264, 6.27, 8.964], ["Cu", 1.264, 4.816, 10.996], ["Cu", 0.0, 5.534, 6.931], ["Cu", 1.264, 3.367, 6.918], ["Cu", 0.0, 6.983, 11.009], ["Cu", 1.264, 1.891, 8.986], ["Cu", 0.0, 2.609, 10.996], ["Cu", 1.264, 7.741, 6.931], ["Cu", 0.0, 8.459, 8.94], ["Cu", 1.264, 4.816, 4.85], ["Cu", 0.0, 5.534, 13.077], ["Cu", 0.0, 1.273, 6.953], ["Cu", 1.264, 3.416, 12.965], ["Cu", 0.0, 6.934, 4.962], ["Cu", 1.264, 9.078, 10.973], ["Cu", 0.0, 2.697, 4.931], ["Cu", 1.264, 7.653, 12.996]]}, "run_times": ["r²SCAN relaxation of a bulk crystal, in VASP (1 atoms): 18 s on 16 vCPUs (AMD EPYC).", "r²SCAN bands of a bulk crystal, in VASP (1 atoms): 175 s on 16 vCPUs (AMD EPYC).", "PBEsol relaxation of a bulk crystal, in VASP, 2 runs (1 atoms): 5 to 10 s each on 16 vCPUs (AMD EPYC).", "PBEsol bands of a bulk crystal, in VASP (1 atoms): 83 s on 16 vCPUs (AMD EPYC).", "RPBE relaxation of a bulk crystal, in VASP, 2 runs (1 atoms): 6 to 14 s each on 16 vCPUs (AMD EPYC).", "RPBE bands of a bulk crystal, in VASP (1 atoms): 78 s on 16 vCPUs (AMD EPYC).", "PBEsol relaxation of a wire, in VASP, 2 runs (18 atoms): 296 to 524 s each on 32 vCPUs (AMD EPYC).", "r²SCAN relaxation of a wire, in VASP (18 atoms): 397 s on 32 vCPUs (AMD EPYC).", "r²SCAN single point of a wire, in VASP, 4 runs (18 atoms): 326 to 627 s each on 32 vCPUs (AMD EPYC, Intel Xeon).", "r²SCAN bands of a wire, in VASP (18 atoms): 1,170 s on 32 vCPUs (AMD EPYC).", "r²SCAN single point of a bulk crystal, in VASP (1 atoms): 53 s on 16 vCPUs (AMD EPYC).", "PBEsol bands of a wire, in VASP (18 atoms): 449 s on 32 vCPUs (Intel Xeon).", "PBEsol single point of a bulk crystal, in VASP (1 atoms): 20 s on 16 vCPUs (AMD EPYC).", "RPBE bands of a wire, in VASP (18 atoms): 650 s on 32 vCPUs (AMD EPYC).", "RPBE single point of a bulk crystal, in VASP (1 atoms): 20 s on 16 vCPUs (AMD EPYC)."]}